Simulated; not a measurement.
{"material": "amorphous P₀.₉Ca₀.₁O₂.₃₅ on GaN", "family": "amorphous insulators on GaN and silicon carbide", "design": {"channel": "GaN", "host": "P", "guest": "Ca", "share": 0.1, "nitrogen": 0}, "what": "one cell of amorphous P₀.₉Ca₀.₁O₂.₃₅", "formula": "Ca3O78P30", "method": "Quenched from the melt with the learned potential PET-MAD, which also gave the vibrations, and relaxed with its cell in r²SCAN (our DFT code). The gap with vibrations is from one snapshot, so its difference from the gap at rest is noisy. A gap is at Γ. It passes over one filled level for every 20 anions, and up to as many empty ones that are spread over fewer than ten atoms. The optical permittivity is from r²SCAN in VASP.", "check_against_measurements": {"summary": "Barriers for holes were compared with 18 photoemission values from three groups, mostly of simple oxides on GaN. A change of insulator within one group's values was 0.63 eV off, against 1.03 eV for predicting no change, but among the metal oxides alone it was hardly better than predicting no change. Barriers for electrons failed the same check (1.6 eV off, no better than no change), and oxynitrides, the interface's own dipole and the other properties are unchecked.", "properties": {"barrier for holes": {"bar": "missed, with an error in a change of 0.63 eV, where 0.5 was allowed and predicting no change gives 1.03", "least_change_taken_as_resolved": "0.65 eV"}}, "failed": {"barrier for electrons": "an error in a change of 1.63 eV, against a bar of 0.50 and 1.60 for predicting no change"}}, "known_limit": "Against 12 measured cases on GaN and SiC, ten of this method's conduction edges were within about 0.8 eV, as often high as low. MgO's was about 3 eV too low, and that of an oxide of Al and Ti 1.5 eV too high. So a change in the barrier for electrons between insulators was no better than predicting none.", "caveats": ["By our own rule, a cell is partly crystallised if its cations' strongest Bragg peak is over half a perfect crystal's. Glassy ones have 0.15 to 0.4 of it, and some lie between.", "The hybrid's gaps of these glasses can miss those of real films by about 2 eV either way. Silica's is 9.9 eV against a measured 8.9 (Afanas'ev and Stesmans, 2000), and MgO's barriers on GaN are 2.3 eV for holes and 0.1 for electrons, against a measured 1.2 and 2.8 (Supardan and colleagues, 2019)."], "quench_ps": 14.4, "partly_crystallised": false, "density_g_cm3": 2.164, "optical_permittivity_zz": 2.138, "gap_ev": {"r2scan": 5.707, "hse06": 6.849, "dielectric_dependent_pbe0": 9.963, "dielectric_dependent_pbe0_with_vibrations": 9.117}, "cations": {"Ca": {"anions_around": 6.333, "median_bond_angstrom": 2.379}, "P": {"anions_around": 4.0, "median_bond_angstrom": 1.575}}, "largest_force_left_ev_angstrom": 0.08, "structure_from_learned_potential": {"lattice_angstrom": [[12.398, 0.0, 0.0], [0.0, 12.398, 0.0], [0.0, 0.0, 12.398]], "sites_fractional": [["O", 0.3022, 0.242, 0.0377], ["O", 0.569, 0.2726, 0.5827], ["O", 0.4023, 0.0073, 0.3943], ["P", 0.2515, 0.2928, 0.5207], ["O", 0.5305, 0.0206, 0.8265], ["O", 0.646, 0.7003, 0.7262], ["P", 0.5309, 0.0634, 0.9358], ["O", 0.8829, 0.4766, 0.4522], ["O", 0.2529, 0.9148, 0.8542], ["O", 0.2939, 0.6821, 0.2889], ["O", 0.6966, 0.8433, 0.5323], ["O", 0.7478, 0.5836, 0.258], ["O", 0.8092, 0.0973, 0.0056], ["O", 0.5725, 0.8999, 0.3774], ["O", 0.354, 0.3633, 0.542], ["P", 0.9931, 0.1154, 0.8266], ["P", 0.2013, 0.0182, 0.8607], ["O", 0.9214, 0.9358, 0.6386], ["O", 0.2433, 0.4433, 0.3112], ["P", 0.5685, 0.2963, 0.9094], ["O", 0.978, 0.189, 0.9258], ["P", 0.2027, 0.625, 0.5275], ["P", 0.6654, 0.3332, 0.5576], ["P", 0.7374, 0.3471, 0.075], ["O", 0.2262, 0.7357, 0.4746], ["O", 0.8953, 0.2833, 0.3737], ["O", 0.2144, 0.0861, 0.9672], ["O", 0.9229, 0.5985, 0.1483], ["P", 0.5581, 0.4851, 0.4208], ["O", 0.1604, 0.6234, 0.6353], ["O", 0.7628, 0.9483, 0.3633], ["O", 0.5003, 0.4995, 0.5339], ["Ca", 0.2369, 0.0544, 0.3316], ["O", 0.2686, 0.2063, 0.4438], ["O", 0.7138, 0.7583, 0.3448], ["O", 0.9681, 0.9356, 0.4056], ["O", 0.4792, 0.7871, 0.8573], ["O", 0.7626, 0.2575, 0.5234], ["P", 0.4032, 0.3227, 0.0734], ["O", 0.7112, 0.2875, 0.1717], ["O", 0.3806, 0.4948, 0.7013], ["Ca", 0.5728, 0.8712, 0.7093], ["O", 0.7671, 0.4727, 0.0897], ["O", 0.3538, 0.4286, 0.0949], ["O", 0.2259, 0.8743, 0.3295], ["P", 0.0021, 0.0831, 0.1919], ["P", 0.1587, 0.1439, 0.672], ["P", 0.6549, 0.6554, 0.3047], ["Ca", 0.3976, 0.5766, 0.1862], ["O", 0.4027, 0.802, 0.4066], ["O", 0.0576, 0.1858, 0.7444], ["O", 0.9643, 0.2308, 0.56], ["P", 0.2838, 0.7761, 0.3621], ["O", 0.8474, 0.1036, 0.4436], ["P", 0.1527, 0.4515, 0.3845], ["P", 0.6862, 0.6406, 0.8204], ["O", 0.8876, 0.0716, 0.7886], ["O", 0.7073, 0.8901, 0.1501], ["O", 0.5861, 0.1755, 0.9542], ["O", 0.4559, 0.3322, 0.9515], ["O", 0.8239, 0.3489, 0.7824], ["O", 0.8955, 0.7904, 0.0174], ["O", 0.8672, 0.4266, 0.2501], ["O", 0.2137, 0.2548, 0.6384], ["P", 0.8761, 0.2188, 0.4846], ["P", 0.8857, 0.1839, 0.0218], ["O", 0.7116, 0.5197, 0.8074], ["O", 0.0764, 0.1284, 0.2749], ["O", 0.5631, 0.6674, 0.2321], ["O", 0.6067, 0.6403, 0.9209], ["O", 0.8883, 0.0525, 0.2535], ["O", 0.7932, 0.6939, 0.8683], ["O", 0.6258, 0.5949, 0.4144], ["P", 0.6864, 0.8637, 0.4173], ["P", 0.5047, 0.7191, 0.9519], ["O", 0.4775, 0.9095, 0.561], ["O", 0.8753, 0.5304, 0.6848], ["O", 0.6507, 0.3612, 0.9843], ["O", 0.1603, 0.3764, 0.491], ["O", 0.0432, 0.4144, 0.3334], ["O", 0.7093, 0.4244, 0.6285], ["O", 0.0714, 0.0194, 0.853], ["P", 0.9185, 0.4085, 0.3648], ["O", 0.7159, 0.8669, 0.9403], ["O", 0.7304, 0.9612, 0.7288], ["P", 0.8798, 0.002, 0.3692], ["O", 0.5845, 0.3093, 0.7955], ["P", 0.6496, 0.8846, 0.0491], ["O", 0.4881, 0.4704, 0.3273], ["O", 0.0335, 0.0034, 0.1113], ["O", 0.5605, 0.7962, 0.044], ["O", 0.883, 0.8711, 0.8286], ["O", 0.1386, 0.0668, 0.5871], ["P", 0.3107, 0.1174, 0.0461], ["P", 0.8302, 0.8046, 0.9225], ["P", 0.8355, 0.5301, 0.1815], ["P", 0.8485, 0.9491, 0.7291], ["O", 0.4281, 0.6537, 0.0155], ["P", 0.3848, 0.4818, 0.5862], ["O", 0.5847, 0.9946, 0.0258], ["O", 0.2346, 0.1039, 0.7682], ["O", 0.3154, 0.5593, 0.5117], ["O", 0.8419, 0.3041, 0.0124], ["O", 0.9542, 0.1912, 0.1266], ["O", 0.3016, 0.0684, 0.1523], ["P", 0.4578, 0.9144, 0.4434], ["O", 0.6459, 0.3982, 0.4419], ["O", 0.4107, 0.0801, 0.9767], ["P", 0.7999, 0.4509, 0.7278], ["O", 0.4749, 0.262, 0.1446], ["O", 0.1294, 0.5641, 0.4374]]}, "structure_after_r2scan": {"lattice_angstrom": [[12.346, 0.327, 0.673], [0.327, 11.79, 0.228], [0.673, 0.228, 12.163]], "sites_fractional": [["O", 0.2852, 0.2323, 0.0251], ["O", 0.559, 0.2681, 0.6348], ["O", 0.4021, 0.0405, 0.4255], ["P", 0.2422, 0.3148, 0.5199], ["O", 0.5918, 0.0307, 0.8054], ["O", 0.7017, 0.6843, 0.7262], ["P", 0.552, 0.0638, 0.9169], ["O", 0.8212, 0.5336, 0.4354], ["O", 0.2702, 0.8814, 0.8502], ["O", 0.2978, 0.7042, 0.3255], ["O", 0.6975, 0.8255, 0.5157], ["O", 0.7009, 0.5625, 0.2502], ["O", 0.8149, 0.0759, 0.0238], ["O", 0.568, 0.9144, 0.3821], ["O", 0.3349, 0.3835, 0.5583], ["P", 0.9962, 0.0834, 0.8179], ["P", 0.2117, 0.9883, 0.8355], ["O", 0.0012, 0.9406, 0.6429], ["O", 0.2182, 0.4929, 0.3329], ["P", 0.5739, 0.307, 0.9468], ["O", 0.9786, 0.1684, 0.9123], ["P", 0.1676, 0.669, 0.5654], ["P", 0.653, 0.3232, 0.5809], ["P", 0.7482, 0.3472, 0.0953], ["O", 0.202, 0.7802, 0.5027], ["O", 0.8757, 0.3255, 0.379], ["O", 0.233, 0.0888, 0.9125], ["O", 0.8535, 0.664, 0.1304], ["P", 0.5312, 0.4942, 0.4515], ["O", 0.1137, 0.6767, 0.6758], ["O", 0.7619, 0.9494, 0.3432], ["O", 0.4685, 0.5222, 0.5687], ["Ca", 0.2736, 0.0973, 0.3056], ["O", 0.272, 0.2558, 0.4182], ["O", 0.6998, 0.7554, 0.3238], ["O", 0.9406, 0.9273, 0.4341], ["O", 0.516, 0.7772, 0.8621], ["O", 0.739, 0.236, 0.5179], ["P", 0.3609, 0.303, 0.1001], ["O", 0.7386, 0.3007, 0.2075], ["O", 0.3281, 0.4956, 0.7381], ["Ca", 0.6198, 0.8677, 0.695], ["O", 0.7832, 0.4756, 0.0802], ["O", 0.3093, 0.4155, 0.1256], ["O", 0.2399, 0.9148, 0.3394], ["P", 0.033, 0.0682, 0.1711], ["P", 0.1604, 0.1176, 0.6343], ["P", 0.6232, 0.659, 0.3069], ["Ca", 0.3711, 0.5733, 0.209], ["O", 0.3933, 0.8252, 0.4444], ["O", 0.0533, 0.1503, 0.7174], ["O", 0.9451, 0.2031, 0.5365], ["P", 0.2828, 0.8088, 0.3893], ["O", 0.8459, 0.1238, 0.3814], ["P", 0.1267, 0.4949, 0.4184], ["P", 0.7273, 0.6139, 0.8228], ["O", 0.8899, 0.0345, 0.8001], ["O", 0.7043, 0.8937, 0.1403], ["O", 0.6011, 0.1726, 0.9596], ["O", 0.4558, 0.3262, 0.0004], ["O", 0.8321, 0.2889, 0.7687], ["O", 0.9387, 0.8135, 0.9596], ["O", 0.8911, 0.4765, 0.2392], ["O", 0.2091, 0.2411, 0.6283], ["P", 0.8604, 0.2191, 0.4641], ["P", 0.8902, 0.1654, 0.0221], ["O", 0.7747, 0.4921, 0.8071], ["O", 0.0939, 0.1202, 0.253], ["O", 0.5266, 0.6849, 0.2506], ["O", 0.6277, 0.5998, 0.9146], ["O", 0.9299, 0.0017, 0.2339], ["O", 0.8153, 0.6678, 0.8912], ["O", 0.5966, 0.6064, 0.4286], ["P", 0.6824, 0.8626, 0.4029], ["P", 0.5325, 0.6966, 0.9556], ["O", 0.4864, 0.9237, 0.5829], ["O", 0.9143, 0.4527, 0.6399], ["O", 0.6398, 0.3528, 0.0399], ["O", 0.1416, 0.4037, 0.5174], ["O", 0.0197, 0.4621, 0.3745], ["O", 0.7174, 0.4071, 0.6378], ["O", 0.0817, 0.989, 0.85], ["P", 0.8932, 0.4561, 0.3697], ["O", 0.738, 0.867, 0.9261], ["O", 0.7849, 0.9709, 0.6482], ["P", 0.8806, 0.9931, 0.3568], ["O", 0.5951, 0.3579, 0.8381], ["P", 0.6599, 0.8736, 0.0389], ["O", 0.4653, 0.4727, 0.3627], ["O", 0.0805, 0.0022, 0.0775], ["O", 0.598, 0.7618, 0.0428], ["O", 0.8697, 0.8258, 0.7675], ["O", 0.1569, 0.0713, 0.5274], ["P", 0.3119, 0.1024, 0.005], ["P", 0.8523, 0.7946, 0.8936], ["P", 0.813, 0.5568, 0.1718], ["P", 0.8887, 0.9409, 0.6931], ["O", 0.4486, 0.6353, 0.0266], ["P", 0.347, 0.4992, 0.6196], ["O", 0.5703, 0.9721, 0.0097], ["O", 0.234, 0.0487, 0.7153], ["O", 0.2795, 0.5889, 0.5512], ["O", 0.8377, 0.2911, 0.0089], ["O", 0.9603, 0.1782, 0.1184], ["O", 0.3083, 0.0266, 0.102], ["P", 0.4558, 0.9362, 0.4688], ["O", 0.6197, 0.4004, 0.4733], ["O", 0.4258, 0.0953, 0.9284], ["P", 0.8265, 0.4003, 0.711], ["O", 0.397, 0.2212, 0.1852], ["O", 0.0981, 0.6078, 0.4805]]}, "run_times": ["r²SCAN and HSE06 on the channel's crystal in our DFT code (4 atoms): 11 s on 16 vCPUs (Intel Xeon).", "melt, quench and vibrations of the glass with PET-MAD, 6 runs (111 atoms): 1,485 to 1,646 s each on 4 vCPUs (Intel Xeon).", "r²SCAN relaxation of the glass in our DFT code, 6 runs (111 atoms): 611 to 1,165 s each on 16 vCPUs (Intel Xeon).", "levels of the glass in our DFT code, once with HSE06 and twice with dielectric-dependent PBE0, 6 runs (111 atoms): 354 to 525 s each on 16 vCPUs (Intel Xeon).", "melt and quench of the insulator on the channel with PET-MAD, 10 runs (288 atoms): 672 to 2,153 s each on 16 vCPUs (AMD EPYC, Intel Xeon).", "r²SCAN relaxation of the stack in our DFT code, 10 runs (378 atoms): 727 to 1,660 s each on 16 vCPUs (Intel Xeon)."]}